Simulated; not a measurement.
{"formula": "LiPd4HgP", "space_group": "P4/mmm", "property": "relaxed structure and formation energy", "method": {"name": "r²SCAN", "program": "dft", "known_error": "On alloys and other crystals with few anions or none in our tests, it missed measured formation enthalpies by 0.05 eV per atom and volumes by 1.5% on average. Its competing phases and elements may have used any of our builds. Put on one zero, their energies agreed within 0.13 meV per atom in nine of ten, but about one magnetic run in fifty ended in another state."}, "notes": ["A learned potential took the relaxation's first steps, and DFT finished it. No distortion of lower symmetry was looked for, except any that an order of spins or orbitals brings, so the crystal may be unstable against one.", "The values with spin–orbit coupling rest on a further run, with no atom moved. All the others leave it out.", "The hull is built from a list of measured and predicted phases of these elements, in the same method. Most of those were relaxed by a learned potential and then loosely by DFT, which in a few left the potential's cell as it was.", "In our tests the cohesive energies of 22 transition metals missed by 0.4 eV per atom on average, and a compound carries its elements' errors in proportion.", "The states at the Fermi level are averaged over about 0.1 eV.", "Our list of phases has no other structure of this formula, so none was compared."], "structure": {"cell": {"a": 3.947, "c": 6.967}, "sites": [["Li", "1a", 0, 0, 0], ["Pd", "4i", 0, 0.5, 0.2998], ["Hg", "1c", 0.5, 0.5, 0], ["P", "1b", 0, 0, 0.5]], "relaxed_in": "r²SCAN", "before_relaxation": {"source": "a calculated one, made by putting other elements into a structure from the Materials Project or the Crystallography Open Database and relaxing it with the learned potential PET-OMat", "space_group": "P4/mmm", "cell": {"a": 3.962, "c": 7.063}, "sites": [["Li", "1a", 0, 0, 0], ["Pd", "4i", 0, 0.5, 0.3005], ["Hg", "1c", 0.5, 0.5, 0], ["P", "1b", 0, 0, 0.5]]}}, "values": {"formation_energy_eV_per_atom": -0.484, "energy_above_hull_meV_per_atom": 19, "cohesive_energy_eV_per_atom": 3.6, "band_gap_eV": 0.0, "states_at_fermi_level_per_eV_per_atom": 0.23, "unenhanced_sommerfeld_coefficient_mJ_per_K2_per_mol_of_atoms": 0.54, "density_g_per_cm3": 10.16, "volume_Å3_per_atom": 15.5, "magnetic_order": "none", "formation_energy_with_spin_orbit_eV_per_atom": -0.493, "band_gap_with_spin_orbit_eV": 0.0, "states_at_fermi_level_with_spin_orbit_per_eV_per_atom": 0.24, "dimensions_of_bonding": 3, "is_polar": false, "nearest_neighbours_Å": {"Pd–P": 2.42, "Li–Hg": 2.79}, "neighbours": {"Li": "4 Hg at 2.79 Å and 8 Pd at 2.87 Å [cuboctahedron]", "Pd": "2 P at 2.42 Å (110° apart), 5 Pd at 2.79 Å, 2 Li at 2.87 Å and 2 Hg at 2.87 Å", "Hg": "4 Li at 2.79 Å and 8 Pd at 2.87 Å [cuboctahedron]", "P": "8 Pd at 2.42 Å [PPd₈ cube]"}, "shortest_distances_of_other_pairs_Å": {"Li–Li": 3.95, "Hg–Hg": 3.95}, "lowest_mixture_of_other_formulas": [{"formula": "LiPd3P", "space_group": "Cmce", "share_of_atoms": 0.714, "formation_energy_eV_per_atom": -0.615, "structure_is_by_analogy": true}, {"formula": "PdHg", "space_group": "P4/mmm", "share_of_atoms": 0.286, "formation_energy_eV_per_atom": -0.225, "structure_is_from": "the Materials Project"}], "energy_above_that_mixture_meV_per_atom": 19}, "notes_on_the_results": {"notes": ["The formation energy is relative to bcc Li, fcc Pd (ferromagnetic in r²SCAN, unlike the real metal; the moments lower that metal by about 10 meV per Pd atom), solid Hg and black P (measured enthalpies usually start from red P or else from white P, which lies higher).", "No lower state came from starting with parallel spins."]}, "run_times": {"relaxation_and_ground_state": ["The learned potential PET-MAD, first guess at the structure, which DFT may not use (7 atoms): 9 s on 4 vCPUs (AMD EPYC).", "r²SCAN single point, 5 runs (7 atoms): from 8 s (96 k-points, spin-polarised) to 14 s (810 k-points) on 4 vCPUs (Intel Xeon), summing to 55 s.", "r²SCAN relaxation (7 atoms, 384 k-points, 4 steps): 15 s on 4 vCPUs (Intel Xeon).", "r²SCAN relaxation (7 atoms, 810 k-points, 4 steps): 9 s on 16 vCPUs (Intel Xeon).", "r²SCAN single point with band energies (7 atoms, 392 k-points, bands at 205 k-points): 15 s on 4 vCPUs (Intel Xeon).", "r²SCAN single point with density of states (7 atoms, 216 k-points, 1,728-point k-mesh for the density of states): 20 s on 4 vCPUs (Intel Xeon).", "r²SCAN+SOC single point with density of states (7 atoms, 216 k-points, 1,728-point k-mesh for the density of states): 25 s on 16 vCPUs (Intel Xeon).", "Together these used 17 vCPU-minutes."]}}